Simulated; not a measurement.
{"formula": "PaCl4", "space_group": "I4_1/amd", "property": "magnetic ordering temperature, exchange couplings and magnons", "method": {"name": "r²SCAN+rVV10 fit to collinear orders' energies, with a classical Monte Carlo", "program": "The DFT code and UppASD 6.0.2", "known_error": "Our tests had too few crystals with such spins to give its error."}, "notes": ["The couplings are from the energies of collinear orders, with the relaxed crystal held. 12 runs were made, in cells of up to 20 atoms. The k-meshes have 32 to 64 points.", "The Curie–Weiss temperature is much rougher than an ordering temperature, and can have the wrong sign where couplings compete.", "With the same couplings, quantum spins S would have mean-field and Curie–Weiss temperatures (S + 1)/S times as large as these classical ones.", "The remaining notes are on the crystal's structure and ground state.", "Few compounds of Pa have been made, so a missing competing phase is likelier than usual.", "A partly filled 5f shell has several states in r²SCAN, and a calculation can end in one that is up to 0.1 eV per atom above the lowest, with another gap and another ranking of the magnetic orders.", "r²SCAN puts the filled 5f levels of protactinium too high and the empty ones too low, so the real gap may be much wider than r²SCAN's, as it was by 1.5 to 2 eV in our tests of three dioxides.", "With spin–orbit coupling a gap in r²SCAN+rVV10 is usually too narrow, so it needn't be nearer the real one than the gap without.", "r²SCAN+rVV10 can choose the wrong magnetic order, or give one to a crystal that really has none."], "caution": "Some of these results are doubtful; see the notes after them.", "structure": {"origin_choice": 2, "cell": {"a": 8.384, "c": 7.481}, "sites": [["Pa", "4a", 0, 0.75, 0.125], ["Cl", "16h", 0, 0.0619, 0.2009]], "relaxed_in": "r²SCAN+rVV10", "starting_structure": "a measured one from the Crystallography Open Database"}, "values": {"neel_temperature_K": null}, "ground_state": {"method": "r²SCAN+rVV10", "program": "dft", "energy_above_hull_meV_per_atom": 0, "magnetic_order": "antiferromagnetic"}, "notes_on_the_results": {"notes": ["Because of the f moments of Pa, none of the figures below is given as a value.", "They are fitted to E = −Σ J e·e over pairs of unit vectors, so a positive J favours parallel spins. There are 5 couplings, out to 8.4 Å, which take in those of longer bonds. The fit misses the energies by 0.00 meV per spin, where those energies span 2.6 meV per spin. The spins are Pa 1.0 μB, by the orders' net moments. Spin–orbit coupling is left out, and the functional describes the f moments of Pa badly, so what follows may be far from the truth.", "The chief couplings in meV, each with the first atom's number of such neighbours and how their spins lie: Pa–Pa −0.65 (4 at 4.59 Å, opposed), 0.00 (12 at 7.01 Å, 33% opposed), −0.01 (2 at 7.48 Å, parallel), −0.05 (4 at 8.38 Å, parallel).", "All of one atom's couplings add up to: Pa +2.38 meV. In such a sum each counts as positive where it favours this order. In the model, parallel spins lie 2.6 meV per spin above this order, with the structure held.", "In the model this order is stable against every small turn, so no spiral, canting or other order lies lower.", "In a classical Monte Carlo (UppASD) it orders at 5.4 K, against 9.2 K in mean field. The Curie–Weiss temperature is −11 K.", "Magnons, by UppASD's linear spin-wave theory without anisotropy: their band is 5.3 meV wide, and long waves travel at 1.9 km/s in the fastest direction and 1.4 in the slowest.", "The remaining notes are on the crystal's structure and ground state.", "The ground state's moments on protactinium are the spins alone, without the orbital moments that spin–orbit coupling brings. The real moments on protactinium, and their order, may be quite different, or they may vanish."]}, "run_times": {"this_property": ["r²SCAN+rVV10 single point, 4 runs (spin-polarised): from 37 s (10 atoms, 4×4×4 k-mesh) to 3.0 min (20 atoms, 36 k-points) on 4 vCPUs (AMD EPYC), summing to 5.6 min.", "r²SCAN+rVV10 single point, 8 runs (20 atoms, spin-polarised): from 34 s to 2.5 min (both of those: 32 k-points) on 16 vCPUs (AMD EPYC), summing to 8.7 min.", "UppASD, classical Heisenberg Monte Carlo temperature scan with the model's ground state and spin waves (2 spins and 22 couplings per cell, supercells of some thousands of spins): 32 s on 16 vCPUs (AMD EPYC).", "Together these used 2.8 vCPU-hours."]}}